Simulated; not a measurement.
{"formula": "ScCo3C", "space_group": "Pm-3m", "property": "magnetic ordering temperature, exchange couplings and magnons", "method": {"name": "r²SCAN linear response, with a classical Monte Carlo", "program": "The DFT code and UppASD 6.0.2"}, "notes": ["The spins are turned slightly, with all the electrons free to relax, and the energy is mapped on E = −Σ J e·e over pairs of unit vectors, so a positive J favours parallel spins.", "The Curie–Weiss temperature is much rougher than an ordering temperature, and can have the wrong sign where couplings compete.", "A coupling's neighbours are the number of such pairs that an atom of its first site has, on average.", "The remaining notes are on the crystal's structure and ground state.", "r²SCAN puts the magnetic metals Cr, Fe and Co too low in energy beside many of their compounds, so one that has been made can seem unstable, most of all where that element is among its competing phases.", "r²SCAN can give a metal moments that are too large, or that the real one lacks, and can choose the wrong order."], "caution": "Some of these results are doubtful; see the notes after them.", "values": {"curie_temperature_K": 414, "mean_field_temperature_K": 518, "curie_weiss_temperature_K": 518, "model_keeps_the_order": true, "magnon_bandwidth_meV": 374, "spin_wave_stiffness_meV_Å2": 765, "exchange_stiffness_pJ_per_m": 18, "mean_spins_with_what_they_induce_μB": {"Co": 1.08}, "chief_couplings": [{"pair": "Co–Co", "distance_Å": 2.71, "neighbours": 8, "J_meV": 9.5}, {"pair": "Co–Co", "distance_Å": 3.83, "neighbours": 2, "J_meV": 12.1}, {"pair": "Co–Co", "distance_Å": 3.83, "neighbours": 4, "J_meV": 5.0}, {"pair": "Co–Co", "distance_Å": 4.69, "neighbours": 16, "J_meV": -3.9}, {"pair": "Co–Co", "distance_Å": 5.42, "neighbours": 8, "J_meV": 5.7}, {"pair": "Co–Co", "distance_Å": 5.42, "neighbours": 4, "J_meV": 0.2}, {"pair": "Co–Co", "distance_Å": 6.06, "neighbours": 16, "J_meV": 1.9}, {"pair": "Co–Co", "distance_Å": 8.57, "neighbours": 8, "J_meV": 1.8}, {"pair": "Co–Co", "distance_Å": 8.57, "neighbours": 8, "J_meV": 1.2}, {"pair": "Co–Co", "distance_Å": 8.57, "neighbours": 8, "J_meV": 0.2}]}, "structure": {"cell": {"a": 3.833}, "sites": [["Sc", "1a", 0, 0, 0], ["Co", "3c", 0, 0.5, 0.5], ["C", "1b", 0.5, 0.5, 0.5]], "relaxed_in": "r²SCAN", "starting_structure": "a calculated one from the Materials Project"}, "ground_state": {"method": "r²SCAN", "program": "dft", "energy_above_hull_meV_per_atom": 84, "magnetic_order": "ferromagnetic"}, "notes_on_the_results": {"notes": ["In this calculation it is a metal. The moment on Sc (0.38 μB) counts as induced, and not as a spin. Induced moments are by Hirshfeld's partitioning.", "All of one atom's couplings add up to: Co +134 meV. The model fades them out between 12 and 24 Å, and each sum is of the faded ones, though the chief couplings are given whole.", "In the model this order is stable against every small turn, so no spiral, canting or other order lies lower.", "Moments this small change their size as they turn, which the model leaves out, so the temperatures may be wrong by a factor of two or more. Couplings that oppose this order cancel 50% of those that favour it. The Monte Carlo's figure is sensitive to errors in that share.", "The magnons are from linear spin-wave theory without anisotropy. The higher magnons would be broadened by the electrons' spin flips. The model holds these small moments at a fixed size, so its magnons may be far off.", "The response is on a k-mesh of 1,458 points, with a smearing of 0.1 eV.", "A metal's distant couplings converge slowly. In our test on 142 metals of up to 16 atoms, by the force theorem, a k-mesh 1.5 times as fine, with the couplings faded out by 36 Å, changed the mean-field temperature by a median 1%. It changed those stiffnesses and magnon speeds that we would give as values by a median 3%, and one in ten by over 14%, and it reversed the order's stability against small turns in 9 of the metals."]}, "run_times": {"this_property": ["r²SCAN single point (5 atoms, 256 k-points, spin-polarised, light settings): 5 s on 4 vCPUs (AMD EPYC).", "r²SCAN single point with exchange couplings (5 atoms, 1,458 k-points, spin-polarised): 14 min on 4 vCPUs (Intel Xeon).", "UppASD, classical Heisenberg Monte Carlo temperature scan with the model's ground state and spin waves (3 spins and 4,602 couplings per cell, supercells of some thousands of spins): 9.6 min on 4 vCPUs (AMD EPYC).", "Together these used 94 vCPU-minutes."]}}